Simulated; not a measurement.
{"material": "CoSi₂ on CdSe(10-10)", "family": "semiconductors under one contact", "design": {"semiconductor": "CdSe", "face": "(10-10)", "contact": "CoSi2"}, "name": "CoSi₂ on CdSe(10-10)", "semiconductor": "CdSe", "semiconductor_face": "(10-10)", "contact": "CoSi2", "contact_structure": "fluorite type", "contact_space_group": "Fm-3m", "spin": "none, so any magnetic order is left out", "terminating_element": null, "segregated_element": null, "method": "Periodic cells of alternating semiconductor and contact, each with two interfaces and its own orientation of the contact, which takes the strain. The learned potential PET-MAD chose each cell's endings and arrangement. Our DFT code then relaxed all but the semiconductor's middle in r²SCAN (PAW, 480 eV). A barrier joins r²SCAN's Fermi level to the bulk's HSE06 band edges through the electrostatic potential in that middle, with spin–orbit coupling in the valence edge. It and the interface energy are means of the cell's two interfaces. The interface energy is against the bulk semiconductor and the strained contact, whose strain energy is the learned potential's, at the chemical potentials given, which are in the middle of any range that is left free, and against the pure element for any added atoms. That with no reservoir has each cell at the potentials that favour it least, of those that the two crystals allow. A relaxation has settled once its forces are under 0.12 eV/Å and the next step promises under 0.03 eV, or once they are under 0.35 eV/Å and two steps have gained under 0.03 eV.", "check_against_measurements": {"summary": "The calculated electron barriers were compared with 84 published values, for cleanly laid metals and a few silicides on 16 semiconductors, and their difference between two semiconductors under one contact was 0.42 eV off (root mean square), or 0.38 eV without two partly finished cases. Diamond, SiC, GaN and ZnO were then set aside, as their barriers had been 0.6 to 1.2 eV off in separate checks of changing the contact, and on the other eleven it was 0.30 eV off, against 0.58 eV for predicting none, with barriers that were 0.16 eV too low on average, and nearly 0.4 eV on ZnS, ZnTe and CdTe. The difference between two contacts on one III–V crystal was worse than predicting none, and so was that between two nitrides or other such compounds on Si or Ge. On Ge, counting a later comparison, six of the seven contacts that were calculated under 0.35 eV measure 0.49 to 0.60. The ordered alloys, InAs, GaSb, AlSb, AlP, BP, BAs, BeTe, CdSe, the polar faces of CdS, compound contacts on any of these but Si and Ge, hole barriers, interface energies and the effect of changing the face are unchecked.", "properties": {"electron barrier": {"bar": "missed, with an error in a change of 0.42 eV, against a bar of 0.40 and 1.50 for predicting no change, once two partly finished cases are counted", "least_change_taken_as_resolved": "0.45 eV"}}, "failed": {"a barrier's change between two contacts on one III–V crystal": "an error in a change of 0.22 eV, against a bar of 0.40 and 0.17 for predicting no change", "a barrier's change between two nitrides or other such compounds on Si or Ge": "an error in a change of 0.36 eV, against a bar of 0.40 and 0.26 for predicting no change"}}, "notes": ["every interface is clean and at 0 K; the search lets the outer 3 to 4 Å of each crystal mix, which for a reactive metal can take up most or all of the contact, as that may be only 11 Å thick", "the search is short and can miss the lowest arrangement, and the barriers have no image lowering or band bending", "the k-mesh is shifted to leave out the zone's centre, so states at a band's very edge aren't sampled; a negative barrier means that the Fermi level lies in the band, and its size is rough", "VASP supplied the band edges' small steps from the k-mesh to the true extrema, and the spin–orbit shift"], "caution": "Some of these results are doubtful; see the notes after them.", "electron_barrier_eV": -0.0, "hole_barrier_eV": 1.42, "hse06_band_gap_eV": 1.41, "interface_energy_J_per_m2": 1.71, "interface_energy_with_no_reservoir_J_per_m2": 2.18, "values_are": "means over the cells", "cells_without_a_result": 0, "barrier_standard_error_eV": 0.14, "barrier_standard_error_is": "from these cells' scatter", "chemical_potentials_against_the_elements_eV": {"Cd": -0.76, "Se": -0.76, "Co": -0.62, "Si": -0.31}, "cells": [{"contact_face": "(100)", "contact_strains_percent": [-0.9, -5.6], "area_angstrom2": 92.4, "formula": "Cd37Co36Se42Si56", "electron_barrier_eV": 0.15, "hole_barrier_eV": 1.26, "interface_energy_J_per_m2": 1.75, "depth_of_the_deepest_atom_whose_bonding_differs_from_the_bulks_angstrom": 3.5, "k_mesh": [4, 2, 1], "largest_force_eV_per_angstrom": 0.061, "relaxation_settled": true, "thickest_mixed_layer_angstrom": 0.0, "contact_atoms": 92, "contact_atoms_over_3.6_angstrom_from_the_semiconductors": 58, "structure_from_the_learned_potential": {"lattice_angstrom": [[4.346, 7.089, 0.0], [-8.692, 7.089, 0.0], [-3.363, 2.163, 36.384]], "species": ["Co", "Co", "Co", "Co", "Co", "Co", "Co", "Si", "Si", "Si", "Si", "Si", "Si", "Si", "Si", "Si", "Si", "Si", "Si", "Si", "Si", "Co", "Co", "Co", "Co", "Co", "Co", "Co", "Cd", "Se", "Se", "Se", "Se", "Cd", "Se", "Se", "Cd", "Cd", "Cd", "Cd", "Se", "Se", "Cd", "Se", "Cd", "Se", "Cd", "Se", "Cd", "Se", "Cd", "Se", "Cd", "Se", "Cd", "Se", "Cd", "Se", "Cd", "Se", "Cd", "Se", "Cd", "Se", "Cd", "Se", "Cd", "Se", "Cd", "Se", "Cd", "Se", "Cd", "Se", "Cd", "Se", "Cd", "Se", "Cd", "Se", "Cd", "Se", "Cd", "Se", "Cd", "Se", "Cd", "Se", "Cd", "Se", "Cd", "Se", "Se", "Se", "Cd", "Cd", "Se", "Cd", "Cd", "Cd", "Cd", "Se", "Se", "Se", "Se", "Se", "Se", "Co", "Co", "Co", "Co", "Co", "Co", "Co", "Co", "Si", "Si", "Si", "Si", "Si", "Si", "Si", "Si", "Si", "Si", "Si", "Si", "Si", "Si", "Co", "Co", "Co", "Co", "Co", "Co", "Co", "Si", "Si", "Si", "Si", "Si", "Si", "Si", "Si", "Si", "Si", "Si", "Si", "Si", "Si", "Co", "Co", "Co", "Co", "Co", "Co", "Co", "Si", "Si", "Si", "Si", "Si", "Si", "Si", "Si", "Si", "Si", "Si", "Si", "Si", "Si"], "cartesian_positions_angstrom": [[-0.056, 0.918, -15.801], [1.154, 6.039, -15.756], [-5.607, 9.947, -15.741], [-2.528, 11.973, -15.677], [-0.645, 9.035, -15.603], [-1.906, 4.024, -15.675], [-3.781, 6.993, -15.572], [2.747, 6.994, -14.434], [-0.347, 5.031, -14.367], [-4.083, 10.976, -14.377], [-7.198, 9.008, -14.414], [-5.368, 5.975, -14.281], [2.117, 4.451, -14.396], [-7.833, 6.478, -14.362], [-3.423, 2.964, -14.244], [-2.212, 8.03, -14.205], [-0.963, 2.43, -14.328], [0.296, 7.516, -14.193], [-2.798, 5.511, -14.151], [-1.588, 10.531, -14.143], [-4.72, 8.513, -14.142], [-5.021, 12.528, -13.094], [0.565, 3.478, -13.054], [-4.375, 4.534, -12.904], [-6.371, 7.525, -12.949], [1.92, 8.455, -12.934], [-1.19, 6.514, -12.846], [-3.199, 9.58, -12.824], [-0.102, 0.566, -11.6], [-4.064, 11.388, -11.362], [-0.162, 4.903, -11.363], [-2.22, 7.942, -11.129], [-4.288, 5.302, -10.814], [2.173, 3.732, -10.578], [-6.449, 8.159, -10.653], [1.855, 8.032, -10.608], [-1.546, 10.379, -10.515], [-2.296, 3.558, -10.504], [-2.238, 7.112, -8.44], [-6.506, 6.899, -8.212], [-2.202, 11.352, -8.088], [2.186, 4.468, -8.06], [2.131, 7.107, -7.983], [-2.133, 4.456, -8.002], [0.021, 10.625, -6.861], [-0.114, 7.961, -6.945], [-4.381, 10.523, -6.854], [-4.36, 7.877, -6.97], [0.033, 3.512, -6.866], [0.05, 0.849, -6.937], [0.0, 7.088, -4.391], [0.0, 4.424, -4.391], [-4.346, 7.088, -4.391], [-4.346, 4.424, -4.391], [-4.346, 14.177, -4.391], [-4.346, 11.513, -4.391], [-2.173, 3.544, -3.136], [2.173, 7.968, -3.136], [-2.173, 10.633, -3.136], [-2.173, 7.968, -3.136], [-6.519, 10.633, -3.136], [-6.519, 7.968, -3.136], [2.173, 7.088, -0.627], [2.173, 4.424, -0.627], [-2.173, 7.088, -0.627], [-2.173, 4.424, -0.627], [-6.519, 7.088, -0.627], [-2.173, 11.513, -0.627], [0.0, 3.544, 0.627], [0.0, 0.879, 0.627], [0.0, 10.633, 0.627], [0.0, 7.968, 0.627], [-4.346, 10.633, 0.627], [-4.346, 7.968, 0.627], [-4.346, 14.177, 3.136], [-4.346, 11.513, 3.136], [0.0, 7.088, 3.136], [0.0, 4.424, 3.136], [-4.346, 7.088, 3.136], [-4.346, 4.424, 3.136], [-6.519, 10.633, 4.391], [-6.519, 7.968, 4.391], [-2.173, 3.544, 4.391], [2.173, 7.968, 4.391], [-2.173, 10.633, 4.391], [-2.173, 7.968, 4.391], [-6.41, 6.978, 6.867], [-2.094, 11.434, 7.009], [2.072, 7.059, 6.874], [2.302, 4.43, 6.917], [-2.152, 7.019, 6.811], [-2.22, 4.36, 6.986], [0.013, 0.992, 7.708], [-4.28, 8.065, 7.964], [0.095, 3.626, 8.057], [0.028, 10.448, 8.338], [-0.081, 7.767, 8.257], [-4.275, 10.787, 8.414], [-3.795, 6.961, 10.264], [-0.339, 0.896, 10.236], [-0.862, 6.485, 10.542], [-4.944, 12.432, 10.738], [0.206, 3.978, 10.785], [-4.257, 4.385, 10.95], [-2.926, 9.693, 10.9], [-6.271, 7.901, 10.951], [1.605, 8.776, 11.119], [2.066, 4.592, 12.255], [-2.799, 5.601, 12.406], [-7.756, 6.621, 12.253], [-0.998, 2.583, 12.407], [-4.596, 8.752, 12.36], [-1.535, 10.692, 12.455], [-2.15, 8.162, 12.509], [0.318, 7.67, 12.584], [-5.002, 12.692, 13.435], [-6.209, 7.673, 13.545], [-1.22, 6.524, 13.827], [-4.342, 4.628, 13.821], [0.599, 3.55, 13.7], [-0.0, 1.009, 13.692], [-3.775, 7.14, 13.744], [-2.483, 12.274, 13.712], [-5.629, 10.223, 13.681], [1.913, 8.599, 13.844], [-1.87, 4.076, 13.822], [1.242, 6.051, 13.778], [-3.147, 9.806, 13.836], [-0.588, 9.232, 13.874], [-2.215, 8.187, 15.129], [-5.314, 6.243, 15.114], [-7.118, 9.085, 15.052], [2.889, 6.927, 15.121], [-3.38, 3.067, 15.202], [-4.145, 11.397, 15.076], [-0.28, 5.021, 15.2], [-0.631, 9.164, 16.529], [-2.496, 12.278, 16.425], [0.029, 0.997, 16.398], [-1.843, 4.064, 16.566], [-3.742, 7.207, 16.521], [-5.602, 10.184, 16.309], [1.267, 6.029, 16.526], [-4.353, 4.658, 16.527], [-6.214, 7.685, 16.64], [0.639, 3.491, 16.577], [-1.244, 6.626, 16.52], [-3.132, 9.762, 16.502], [-4.954, 12.686, 16.739], [1.892, 8.558, 16.533], [-2.805, 5.657, 17.896], [-4.716, 8.825, 17.903], [2.242, 4.431, 17.944], [0.322, 7.582, 17.89], [-1.594, 10.767, 17.861], [-7.75, 6.658, 17.975], [-0.892, 2.441, 17.9], [-4.354, 4.646, 19.245], [-6.202, 7.695, 19.286], [0.627, 3.501, 19.248], [-1.236, 6.615, 19.287], [-3.102, 9.739, 19.24], [-4.944, 12.659, 19.289], [1.869, 8.588, 19.262], [-3.744, 7.195, 19.286], [-5.575, 10.169, 19.552], [1.263, 6.05, 19.304], [-0.631, 9.174, 19.25], [-2.473, 12.226, 19.427], [0.013, 1.031, 19.468], [-1.85, 4.065, 19.258]]}, "structure_relaxed_in_r2scan": {"lattice_angstrom": [[4.346, 7.089, 0.0], [-8.692, 7.089, 0.0], [-3.36, 2.21, 36.375]], "species": ["Co", "Co", "Co", "Co", "Co", "Co", "Co", "Si", "Si", "Si", "Si", "Si", "Si", "Si", "Si", "Si", "Si", "Si", "Si", "Si", "Si", "Co", "Co", "Co", "Co", "Co", "Co", "Co", "Cd", "Se", "Se", "Se", "Se", "Cd", "Se", "Se", "Cd", "Cd", "Cd", "Cd", "Se", "Se", "Cd", "Se", "Cd", "Se", "Cd", "Se", "Cd", "Se", "Cd", "Se", "Cd", "Se", "Cd", "Se", "Cd", "Se", "Cd", "Se", "Cd", "Se", "Cd", "Se", "Cd", "Se", "Cd", "Se", "Cd", "Se", "Cd", "Se", "Cd", "Se", "Cd", "Se", "Cd", "Se", "Cd", "Se", "Cd", "Se", "Cd", "Se", "Cd", "Se", "Cd", "Se", "Cd", "Se", "Cd", "Se", "Se", "Se", "Cd", "Cd", "Se", "Cd", "Cd", "Cd", "Cd", "Se", "Se", "Se", "Se", "Se", "Se", "Co", "Co", "Co", "Co", "Co", "Co", "Co", "Co", "Si", "Si", "Si", "Si", "Si", "Si", "Si", "Si", "Si", "Si", "Si", "Si", "Si", "Si", "Co", "Co", "Co", "Co", "Co", "Co", "Co", "Si", "Si", "Si", "Si", "Si", "Si", "Si", "Si", "Si", "Si", "Si", "Si", "Si", "Si", "Co", "Co", "Co", "Co", "Co", "Co", "Co", "Si", "Si", "Si", "Si", "Si", "Si", "Si", "Si", "Si", "Si", "Si", "Si", "Si", "Si"], "cartesian_positions_angstrom": [[-0.019, 0.846, -15.798], [1.21, 5.912, -15.754], [-5.495, 9.728, -15.658], [-2.557, 11.966, -15.637], [-0.655, 9.038, -15.586], [-1.91, 3.99, -15.684], [-3.914, 7.174, -15.52], [2.755, 6.96, -14.47], [-0.346, 4.974, -14.39], [-4.071, 10.937, -14.299], [-7.204, 8.912, -14.359], [-5.401, 5.97, -14.264], [2.146, 4.333, -14.405], [-7.858, 6.442, -14.297], [-3.42, 2.945, -14.272], [-2.21, 8.052, -14.17], [-0.956, 2.38, -14.372], [0.299, 7.465, -14.287], [-2.82, 5.534, -14.26], [-1.572, 10.524, -14.135], [-4.724, 8.49, -13.857], [-5.073, 12.533, -13.052], [0.555, 3.42, -13.039], [-4.346, 4.527, -12.891], [-6.409, 7.427, -12.819], [1.903, 8.429, -12.958], [-1.195, 6.482, -12.91], [-3.114, 9.582, -12.728], [-0.166, 0.568, -11.637], [-4.129, 11.307, -11.367], [-0.135, 4.906, -11.393], [-2.101, 7.978, -11.125], [-4.258, 5.489, -10.893], [2.119, 3.724, -10.519], [-6.547, 8.19, -10.55], [1.756, 8.1, -10.616], [-1.517, 10.514, -10.612], [-2.311, 3.629, -10.56], [-2.202, 7.147, -8.48], [-6.499, 6.928, -8.162], [-2.171, 11.374, -8.128], [2.202, 4.525, -8.014], [2.14, 7.172, -8.03], [-2.143, 4.478, -8.025], [0.027, 10.624, -6.865], [-0.108, 7.968, -6.935], [-4.351, 10.536, -6.872], [-4.323, 7.89, -6.97], [0.031, 3.54, -6.882], [0.049, 0.877, -6.92], [0.0, 7.088, -4.391], [0.0, 4.424, -4.391], [-4.346, 7.088, -4.391], [-4.346, 4.424, -4.391], [-4.346, 14.177, -4.391], [-4.346, 11.513, -4.391], [-2.173, 3.544, -3.136], [2.173, 7.968, -3.136], [-2.173, 10.633, -3.136], [-2.173, 7.968, -3.136], [-6.519, 10.633, -3.136], [-6.519, 7.968, -3.136], [2.173, 7.088, -0.627], [2.173, 4.424, -0.627], [-2.173, 7.088, -0.627], [-2.173, 4.424, -0.627], [-6.519, 7.088, -0.627], [-2.173, 11.513, -0.627], [0.0, 3.544, 0.627], [0.0, 0.879, 0.627], [0.0, 10.633, 0.627], [0.0, 7.968, 0.627], [-4.346, 10.633, 0.627], [-4.346, 7.968, 0.627], [-4.346, 14.177, 3.136], [-4.346, 11.513, 3.136], [0.0, 7.088, 3.136], [0.0, 4.424, 3.136], [-4.346, 7.088, 3.136], [-4.346, 4.424, 3.136], [-6.519, 10.633, 4.391], [-6.519, 7.968, 4.391], [-2.173, 3.544, 4.391], [2.173, 7.968, 4.391], [-2.173, 10.633, 4.391], [-2.173, 7.968, 4.391], [-6.46, 6.999, 6.88], [-2.145, 11.454, 6.985], [2.074, 7.052, 6.883], [2.262, 4.422, 6.918], [-2.171, 7.0, 6.808], [-2.257, 4.351, 6.976], [-0.015, 1.036, 7.744], [-4.299, 8.05, 7.944], [0.051, 3.673, 8.127], [-0.045, 10.492, 8.35], [-0.098, 7.8, 8.223], [-4.305, 10.757, 8.415], [-3.878, 6.964, 10.299], [-0.417, 0.786, 10.275], [-0.882, 6.612, 10.543], [-4.925, 12.325, 10.679], [0.139, 4.087, 10.822], [-4.233, 4.403, 10.929], [-2.786, 9.65, 10.849], [-6.306, 8.026, 10.899], [1.632, 8.762, 11.187], [2.083, 4.538, 12.275], [-2.798, 5.634, 12.435], [-7.735, 6.586, 12.178], [-0.952, 2.598, 12.436], [-4.538, 8.772, 12.321], [-1.503, 10.71, 12.482], [-2.125, 8.173, 12.532], [0.317, 7.646, 12.62], [-4.986, 12.682, 13.375], [-6.176, 7.654, 13.396], [-1.222, 6.525, 13.869], [-4.347, 4.669, 13.863], [0.634, 3.498, 13.756], [0.032, 0.971, 13.662], [-3.761, 7.185, 13.795], [-2.481, 12.294, 13.719], [-5.581, 10.216, 13.7], [1.945, 8.596, 13.86], [-1.859, 4.085, 13.85], [1.246, 6.005, 13.808], [-3.119, 9.845, 13.85], [-0.584, 9.235, 13.919], [-2.229, 8.207, 15.135], [-5.391, 6.353, 15.128], [-7.004, 8.935, 15.031], [2.942, 6.883, 15.09], [-3.383, 3.081, 15.204], [-4.139, 11.458, 15.084], [-0.264, 5.01, 15.212], [-0.62, 9.146, 16.534], [-2.493, 12.298, 16.503], [0.046, 0.982, 16.371], [-1.843, 4.064, 16.556], [-3.746, 7.242, 16.56], [-5.571, 10.175, 16.274], [1.294, 6.001, 16.512], [-4.36, 4.68, 16.535], [-6.199, 7.696, 16.76], [0.676, 3.449, 16.498], [-1.248, 6.623, 16.519], [-3.118, 9.783, 16.523], [-4.924, 12.716, 16.763], [1.895, 8.535, 16.508], [-2.795, 5.662, 17.904], [-4.745, 8.907, 17.971], [2.293, 4.394, 17.904], [0.336, 7.542, 17.888], [-1.573, 10.742, 17.881], [-7.761, 6.719, 18.034], [-0.873, 2.431, 17.841], [-4.339, 4.635, 19.251], [-6.234, 7.77, 19.403], [0.628, 3.509, 19.11], [-1.188, 6.536, 19.306], [-3.077, 9.736, 19.315], [-4.947, 12.696, 19.313], [1.871, 8.589, 19.204], [-3.75, 7.216, 19.281], [-5.586, 10.23, 19.608], [1.287, 6.022, 19.314], [-0.61, 9.15, 19.257], [-2.468, 12.236, 19.412], [-0.018, 1.074, 19.505], [-1.835, 4.046, 19.251]]}}, {"contact_face": "(311)", "contact_strains_percent": [0.1, -1.5], "area_angstrom2": 92.4, "formula": "Cd36Co32Se42Si56", "electron_barrier_eV": 0.23, "hole_barrier_eV": 1.18, "interface_energy_J_per_m2": 1.79, "rough_electron_barriers_at_the_semiconductors_upper_and_lower_faces_from_the_field_in_its_middle_eV": [0.41, 0.06], "depth_of_the_deepest_atom_whose_bonding_differs_from_the_bulks_angstrom": 4.1, "k_mesh": [4, 2, 1], "largest_force_eV_per_angstrom": 0.037, "relaxation_settled": true, "thickest_mixed_layer_angstrom": 0.0, "contact_atoms": 88, "contact_atoms_over_3.6_angstrom_from_the_semiconductors": 54, "structure_from_the_learned_potential": {"lattice_angstrom": [[4.346, 7.089, 0.0], [-8.692, 7.089, 0.0], [4.616, -5.244, 35.783]], "species": ["Co", "Co", "Co", "Co", "Si", "Si", "Si", "Si", "Si", "Si", "Si", "Si", "Co", "Co", "Co", "Co", "Si", "Si", "Si", "Si", "Si", "Si", "Si", "Si", "Co", "Co", "Co", "Co", "Cd", "Cd", "Cd", "Se", "Se", "Se", "Se", "Se", "Se", "Cd", "Se", "Se", "Cd", "Cd", "Cd", "Se", "Cd", "Se", "Cd", "Se", "Cd", "Se", "Cd", "Se", "Cd", "Se", "Cd", "Se", "Cd", "Se", "Cd", "Se", "Cd", "Se", "Cd", "Se", "Cd", "Se", "Cd", "Se", "Cd", "Se", "Cd", "Se", "Cd", "Se", "Cd", "Se", "Cd", "Se", "Cd", "Se", "Cd", "Se", "Cd", "Se", "Cd", "Se", "Cd", "Se", "Cd", "Se", "Se", "Se", "Se", "Cd", "Cd", "Cd", "Cd", "Cd", "Se", "Se", "Cd", "Se", "Se", "Se", "Se", "Se", "Co", "Co", "Co", "Co", "Si", "Si", "Si", "Si", "Si", "Si", "Si", "Si", "Co", "Co", "Co", "Co", "Si", "Si", "Si", "Si", "Si", "Si", "Si", "Si", "Co", "Co", "Co", "Co", "Si", "Si", "Si", "Si", "Si", "Si", "Si", "Si", "Co", "Co", "Co", "Co", "Si", "Si", "Si", "Si", "Si", "Si", "Si", "Si", "Co", "Co", "Co", "Co", "Si", "Si", "Si", "Si", "Si", "Si", "Si", "Si"], "cartesian_positions_angstrom": [[1.503, 8.074, -15.246], [-5.004, 8.189, -15.195], [-3.919, 4.582, -15.192], [-6.092, 11.586, -15.171], [-0.711, 1.665, -14.81], [-3.936, 12.255, -14.766], [-2.834, 8.77, -14.715], [-1.743, 5.184, -14.743], [-6.06, 13.575, -13.984], [-2.813, 2.943, -14.002], [-3.885, 6.551, -13.989], [-4.952, 10.071, -13.822], [-8.253, 7.156, -13.638], [-1.708, 7.135, -13.515], [-0.668, 3.561, -13.443], [-2.783, 10.707, -13.422], [0.516, 7.778, -13.221], [-6.073, 7.878, -13.207], [-4.921, 4.291, -13.181], [-7.131, 11.299, -13.162], [-1.535, 9.112, -12.507], [-7.033, 5.663, -12.564], [-0.475, 5.568, -12.464], [-8.19, 9.02, -12.447], [1.631, 6.191, -11.973], [0.537, 9.729, -12.016], [-4.982, 6.281, -12.052], [-6.105, 9.746, -11.796], [-2.363, 6.91, -10.935], [-1.417, 3.489, -10.743], [-3.248, 10.563, -10.777], [-5.862, 11.805, -10.739], [-4.107, 4.59, -10.749], [1.43, 8.035, -10.577], [-4.844, 8.068, -10.495], [-7.892, 9.044, -10.178], [-2.332, 11.442, -8.383], [-6.485, 7.053, -8.373], [2.202, 4.646, -8.118], [-2.062, 4.283, -8.147], [2.142, 7.321, -8.012], [-2.189, 6.944, -8.041], [-0.08, 10.724, -6.985], [-0.111, 8.054, -6.853], [-4.372, 10.64, -6.889], [-4.384, 7.938, -6.892], [0.101, 3.521, -6.869], [0.103, 0.864, -6.898], [0.0, 7.088, -4.391], [0.0, 4.424, -4.391], [-4.346, 7.088, -4.391], [-4.346, 4.424, -4.391], [-4.346, 14.177, -4.391], [-4.346, 11.513, -4.391], [-2.173, 3.544, -3.136], [2.173, 7.968, -3.136], [-2.173, 10.633, -3.136], [-2.173, 7.968, -3.136], [-6.519, 10.633, -3.136], [-6.519, 7.968, -3.136], [2.173, 7.088, -0.627], [2.173, 4.424, -0.627], [-2.173, 7.088, -0.627], [-2.173, 4.424, -0.627], [-6.519, 7.088, -0.627], [-2.173, 11.513, -0.627], [0.0, 3.544, 0.627], [0.0, 0.879, 0.627], [0.0, 10.633, 0.627], [0.0, 7.968, 0.627], [-4.346, 10.633, 0.627], [-4.346, 7.968, 0.627], [-4.346, 14.177, 3.136], [-4.346, 11.513, 3.136], [0.0, 7.088, 3.136], [0.0, 4.424, 3.136], [-4.346, 7.088, 3.136], [-4.346, 4.424, 3.136], [-6.519, 10.633, 4.391], [-6.519, 7.968, 4.391], [-2.173, 3.544, 4.391], [2.173, 7.968, 4.391], [-2.173, 10.633, 4.391], [-2.173, 7.968, 4.391], [-6.525, 6.939, 6.821], [-2.128, 11.399, 6.952], [2.167, 7.103, 6.9], [2.194, 4.415, 6.992], [-2.059, 7.075, 6.854], [-2.293, 4.399, 6.898], [0.068, 1.007, 7.978], [-4.361, 7.905, 7.959], [0.039, 7.805, 8.263], [-4.31, 10.545, 8.195], [-0.091, 3.682, 8.177], [0.003, 10.454, 8.362], [-3.623, 6.394, 9.981], [-0.025, 0.177, 10.398], [-1.135, 5.004, 10.43], [-3.963, 11.754, 10.667], [0.083, 7.294, 11.173], [-4.576, 4.224, 10.91], [-2.469, 8.616, 10.867], [-2.261, 1.949, 10.975], [-6.12, 7.298, 11.937], [1.521, 3.581, 11.944], [-2.53, 4.057, 12.311], [-3.924, 7.773, 12.639], [2.858, 7.716, 12.655], [-5.048, 11.198, 12.703], [-0.44, 4.793, 12.886], [-2.841, 11.741, 12.928], [0.582, 1.183, 13.099], [-1.732, 8.344, 13.066], [-2.68, 6.061, 13.646], [-1.553, 2.588, 13.775], [-3.831, 9.64, 13.858], [-4.846, 13.123, 13.848], [-0.418, 6.733, 13.981], [0.641, 3.139, 14.132], [-6.942, 6.605, 14.077], [-1.634, 10.285, 14.174], [-3.744, 3.797, 14.35], [1.741, 7.348, 14.575], [-4.794, 7.334, 14.65], [-5.904, 10.896, 14.734], [-0.414, 8.671, 15.317], [0.652, 5.14, 15.324], [-6.954, 8.612, 15.379], [-5.832, 5.102, 15.405], [-3.637, 5.694, 15.719], [-2.617, 2.263, 15.742], [-4.808, 9.256, 15.88], [2.813, 5.765, 15.875], [-2.624, 9.924, 16.173], [-3.68, 13.463, 16.135], [-0.424, 2.868, 16.137], [-1.492, 6.393, 16.034], [-4.776, 11.229, 17.056], [2.812, 7.737, 16.997], [-2.574, 4.154, 16.996], [-3.656, 7.634, 17.003], [-1.487, 8.294, 17.326], [-2.596, 11.873, 17.376], [0.656, 1.24, 17.356], [-0.405, 4.822, 17.326], [-4.759, 5.417, 17.744], [-5.871, 8.963, 17.867], [1.747, 5.443, 17.844], [0.666, 8.982, 17.765], [-6.921, 6.724, 18.592], [0.676, 3.202, 18.571], [-0.394, 6.728, 18.604], [-1.488, 10.248, 18.556], [-3.681, 3.837, 18.998], [-4.741, 7.323, 19.028], [-5.861, 10.922, 19.071], [1.766, 7.397, 19.037], [-2.554, 7.967, 19.371], [-3.669, 11.562, 19.398], [-0.398, 0.964, 19.401], [-1.498, 4.475, 19.326], [-4.749, 9.286, 20.229], [2.858, 5.785, 20.26], [-2.549, 2.261, 20.203], [-3.661, 5.74, 20.274]]}, "structure_relaxed_in_r2scan": {"lattice_angstrom": [[4.346, 7.089, 0.0], [-8.692, 7.089, 0.0], [4.608, -5.226, 35.79]], "species": ["Co", "Co", "Co", "Co", "Si", "Si", "Si", "Si", "Si", "Si", "Si", "Si", "Co", "Co", "Co", "Co", "Si", "Si", "Si", "Si", "Si", "Si", "Si", "Si", "Co", "Co", "Co", "Co", "Cd", "Cd", "Cd", "Se", "Se", "Se", "Se", "Se", "Se", "Cd", "Se", "Se", "Cd", "Cd", "Cd", "Se", "Cd", "Se", "Cd", "Se", "Cd", "Se", "Cd", "Se", "Cd", "Se", "Cd", "Se", "Cd", "Se", "Cd", "Se", "Cd", "Se", "Cd", "Se", "Cd", "Se", "Cd", "Se", "Cd", "Se", "Cd", "Se", "Cd", "Se", "Cd", "Se", "Cd", "Se", "Cd", "Se", "Cd", "Se", "Cd", "Se", "Cd", "Se", "Cd", "Se", "Cd", "Se", "Se", "Se", "Se", "Cd", "Cd", "Cd", "Cd", "Cd", "Se", "Se", "Cd", "Se", "Se", "Se", "Se", "Se", "Co", "Co", "Co", "Co", "Si", "Si", "Si", "Si", "Si", "Si", "Si", "Si", "Co", "Co", "Co", "Co", "Si", "Si", "Si", "Si", "Si", "Si", "Si", "Si", "Co", "Co", "Co", "Co", "Si", "Si", "Si", "Si", "Si", "Si", "Si", "Si", "Co", "Co", "Co", "Co", "Si", "Si", "Si", "Si", "Si", "Si", "Si", "Si", "Co", "Co", "Co", "Co", "Si", "Si", "Si", "Si", "Si", "Si", "Si", "Si"], "cartesian_positions_angstrom": [[1.529, 8.09, -15.267], [-4.976, 8.154, -15.208], [-3.885, 4.572, -15.215], [-6.08, 11.587, -15.196], [-0.693, 1.668, -14.833], [-3.927, 12.233, -14.801], [-2.822, 8.758, -14.773], [-1.724, 5.182, -14.791], [-6.057, 13.569, -14.031], [-2.798, 2.945, -14.02], [-3.872, 6.526, -14.016], [-4.952, 10.045, -13.856], [-8.261, 7.14, -13.665], [-1.675, 7.124, -13.542], [-0.647, 3.57, -13.473], [-2.762, 10.682, -13.47], [0.544, 7.788, -13.264], [-6.068, 7.859, -13.234], [-4.9, 4.288, -13.21], [-7.103, 11.293, -13.184], [-1.505, 9.11, -12.565], [-7.015, 5.639, -12.626], [-0.422, 5.569, -12.515], [-8.16, 9.02, -12.507], [1.65, 6.214, -11.998], [0.536, 9.717, -12.02], [-4.995, 6.263, -12.067], [-6.105, 9.727, -11.842], [-2.482, 6.802, -11.108], [-1.469, 3.382, -10.83], [-3.272, 10.547, -10.824], [-5.813, 11.801, -10.794], [-4.127, 4.58, -10.736], [1.247, 7.991, -10.534], [-4.742, 8.092, -10.423], [-7.912, 8.99, -10.229], [-2.303, 11.472, -8.383], [-6.529, 7.08, -8.441], [2.227, 4.61, -8.081], [-2.04, 4.343, -8.162], [2.15, 7.256, -8.039], [-2.253, 6.931, -7.784], [-0.065, 10.767, -6.996], [-0.088, 8.085, -6.858], [-4.326, 10.684, -6.89], [-4.458, 7.976, -6.857], [0.115, 3.526, -6.876], [0.081, 0.872, -6.899], [0.0, 7.088, -4.391], [0.0, 4.424, -4.391], [-4.346, 7.088, -4.391], [-4.346, 4.424, -4.391], [-4.346, 14.177, -4.391], [-4.346, 11.513, -4.391], [-2.173, 3.544, -3.136], [2.173, 7.968, -3.136], [-2.173, 10.633, -3.136], [-2.173, 7.968, -3.136], [-6.519, 10.633, -3.136], [-6.519, 7.968, -3.136], [2.173, 7.088, -0.627], [2.173, 4.424, -0.627], [-2.173, 7.088, -0.627], [-2.173, 4.424, -0.627], [-6.519, 7.088, -0.627], [-2.173, 11.513, -0.627], [0.0, 3.544, 0.627], [0.0, 0.879, 0.627], [0.0, 10.633, 0.627], [0.0, 7.968, 0.627], [-4.346, 10.633, 0.627], [-4.346, 7.968, 0.627], [-4.346, 14.177, 3.136], [-4.346, 11.513, 3.136], [0.0, 7.088, 3.136], [0.0, 4.424, 3.136], [-4.346, 7.088, 3.136], [-4.346, 4.424, 3.136], [-6.519, 10.633, 4.391], [-6.519, 7.968, 4.391], [-2.173, 3.544, 4.391], [2.173, 7.968, 4.391], [-2.173, 10.633, 4.391], [-2.173, 7.968, 4.391], [-6.536, 6.949, 6.836], [-2.149, 11.41, 6.95], [2.133, 7.127, 6.907], [2.156, 4.435, 6.981], [-2.079, 7.081, 6.861], [-2.327, 4.408, 6.905], [0.048, 1.029, 7.956], [-4.375, 7.913, 7.98], [0.01, 7.842, 8.242], [-4.351, 10.561, 8.176], [-0.117, 3.702, 8.195], [-0.032, 10.479, 8.4], [-3.626, 6.412, 10.019], [-0.082, 0.159, 10.378], [-1.109, 5.018, 10.451], [-3.877, 11.776, 10.594], [0.194, 7.234, 11.321], [-4.615, 4.27, 10.996], [-2.383, 8.602, 10.885], [-2.259, 1.963, 10.953], [-6.16, 7.388, 11.939], [1.566, 3.656, 11.94], [-2.566, 4.084, 12.366], [-3.899, 7.747, 12.61], [2.82, 7.697, 12.619], [-4.959, 11.231, 12.656], [-0.464, 4.787, 12.906], [-2.781, 11.742, 12.917], [0.553, 1.158, 13.097], [-1.733, 8.308, 13.1], [-2.679, 6.043, 13.673], [-1.564, 2.576, 13.77], [-3.806, 9.64, 13.824], [-4.834, 13.127, 13.839], [-0.426, 6.714, 14.028], [0.64, 3.126, 14.084], [-6.928, 6.614, 14.069], [-1.6, 10.262, 14.166], [-3.719, 3.788, 14.417], [1.726, 7.311, 14.578], [-4.782, 7.312, 14.617], [-5.906, 10.889, 14.654], [-0.411, 8.655, 15.326], [0.652, 5.109, 15.331], [-6.954, 8.61, 15.371], [-5.82, 5.089, 15.376], [-3.64, 5.7, 15.743], [-2.611, 2.208, 15.734], [-4.816, 9.257, 15.819], [2.81, 5.739, 15.84], [-2.633, 9.921, 16.159], [-3.682, 13.455, 16.125], [-0.431, 2.848, 16.114], [-1.491, 6.391, 16.065], [-4.758, 11.219, 17.013], [2.826, 7.706, 16.986], [-2.583, 4.122, 16.97], [-3.661, 7.647, 16.972], [-1.499, 8.312, 17.324], [-2.58, 11.874, 17.351], [0.659, 1.233, 17.341], [-0.421, 4.791, 17.329], [-4.753, 5.424, 17.765], [-5.869, 8.97, 17.825], [1.728, 5.43, 17.815], [0.672, 8.969, 17.759], [-6.907, 6.728, 18.561], [0.687, 3.186, 18.558], [-0.395, 6.726, 18.572], [-1.475, 10.261, 18.542], [-3.657, 3.824, 18.995], [-4.733, 7.359, 19.004], [-5.841, 10.926, 19.028], [1.778, 7.371, 19.015], [-2.552, 7.987, 19.358], [-3.66, 11.574, 19.366], [-0.396, 0.951, 19.383], [-1.492, 4.471, 19.34], [-4.73, 9.303, 20.213], [2.882, 5.778, 20.244], [-2.53, 2.233, 20.189], [-3.661, 5.749, 20.246]]}}, {"contact_face": "(111)", "contact_strains_percent": [0.1, -5.7], "area_angstrom2": 92.4, "formula": "Cd35Co32Se39Si64", "electron_barrier_eV": -0.39, "hole_barrier_eV": 1.81, "interface_energy_J_per_m2": 1.51, "rough_electron_barriers_at_the_semiconductors_upper_and_lower_faces_from_the_field_in_its_middle_eV": [-0.15, -0.64], "depth_of_the_deepest_atom_whose_bonding_differs_from_the_bulks_angstrom": 4.1, "k_mesh": [4, 2, 1], "largest_force_eV_per_angstrom": 0.117, "relaxation_settled": true, "thickest_mixed_layer_angstrom": 0.0, "contact_atoms": 96, "contact_atoms_over_3.6_angstrom_from_the_semiconductors": 66, "structure_from_the_learned_potential": {"lattice_angstrom": [[0.0, 7.089, 0.0], [-13.038, 0.0, 0.0], [0.655, -1.111, 35.48]], "species": ["Si", "Si", "Si", "Si", "Si", "Si", "Si", "Si", "Si", "Si", "Si", "Si", "Si", "Si", "Si", "Si", "Co", "Co", "Co", "Co", "Co", "Co", "Co", "Co", "Si", "Si", "Si", "Si", "Si", "Si", "Si", "Si", "Se", "Se", "Se", "Se", "Se", "Cd", "Cd", "Cd", "Cd", "Se", "Se", "Cd", "Cd", "Se", "Cd", "Se", "Cd", "Se", "Cd", "Se", "Cd", "Se", "Cd", "Se", "Cd", "Se", "Cd", "Se", "Cd", "Se", "Cd", "Se", "Cd", "Se", "Cd", "Se", "Cd", "Se", "Cd", "Se", "Cd", "Se", "Cd", "Se", "Cd", "Se", "Cd", "Se", "Cd", "Se", "Cd", "Se", "Cd", "Se", "Cd", "Se", "Cd", "Se", "Cd", "Se", "Cd", "Se", "Cd", "Se", "Se", "Cd", "Cd", "Se", "Cd", "Cd", "Se", "Se", "Se", "Se", "Si", "Si", "Si", "Si", "Si", "Si", "Si", "Si", "Co", "Co", "Co", "Co", "Co", "Co", "Co", "Co", "Si", "Si", "Si", "Si", "Si", "Si", "Si", "Si", "Si", "Si", "Si", "Si", "Si", "Si", "Si", "Si", "Co", "Co", "Co", "Co", "Co", "Co", "Co", "Co", "Si", "Si", "Si", "Si", "Si", "Si", "Si", "Si", "Si", "Si", "Si", "Si", "Si", "Si", "Si", "Si", "Co", "Co", "Co", "Co", "Co", "Co", "Co", "Co"], "cartesian_positions_angstrom": [[-8.248, 1.715, -15.493], [-8.204, 5.296, -15.441], [-11.471, 3.524, -15.424], [-4.946, -0.019, -15.401], [-11.509, -0.035, -15.425], [-1.726, 5.284, -15.388], [-5.002, 3.507, -15.412], [-1.698, 1.749, -15.364], [-9.411, 7.023, -14.017], [-9.34, 3.525, -13.988], [-6.116, 1.727, -13.99], [-6.089, 5.307, -13.965], [-12.633, 1.745, -13.938], [-12.633, 5.3, -13.943], [-2.838, -0.012, -13.914], [-2.875, 3.505, -13.914], [-8.222, 1.658, -13.212], [-8.202, 5.296, -13.12], [-11.451, 3.526, -13.083], [-4.937, -0.008, -13.075], [-11.482, -0.014, -13.033], [-1.707, 1.752, -12.996], [-1.725, 5.285, -13.003], [-5.052, 3.504, -13.006], [-7.207, 3.461, -12.508], [-3.856, 5.269, -12.47], [-0.511, 3.537, -12.465], [-10.307, 1.759, -12.5], [-7.108, 7.042, -12.441], [-10.352, 5.294, -12.428], [-0.606, 7.048, -12.412], [-3.893, 1.776, -12.386], [-8.551, 1.938, -10.864], [-8.776, 5.462, -10.785], [-5.522, 7.015, -10.726], [-12.027, 0.346, -10.69], [-2.347, 1.844, -10.624], [-5.448, 4.075, -10.495], [-1.989, 4.724, -10.485], [-11.537, 3.325, -10.501], [-2.168, 0.279, -8.27], [-10.902, 4.193, -8.157], [-6.486, 4.296, -8.127], [-10.918, 6.83, -8.243], [-6.516, 6.941, -7.976], [-2.151, 4.69, -7.932], [-8.696, 3.393, -6.851], [-8.772, 0.743, -6.994], [-4.326, 3.56, -6.843], [-4.354, 0.917, -6.924], [-13.055, 3.505, -6.825], [-13.004, 0.866, -6.949], [-4.346, 7.088, -4.391], [-4.346, 4.424, -4.391], [-13.038, 7.088, -4.391], [-13.038, 4.424, -4.391], [-8.692, 7.088, -4.391], [-8.692, 4.424, -4.391], [-6.519, 3.544, -3.136], [-6.519, 0.879, -3.136], [-2.173, 3.544, -3.136], [-2.173, 0.879, -3.136], [-10.865, 3.544, -3.136], [-10.865, 0.879, -3.136], [-2.173, 7.088, -0.627], [-2.173, 4.424, -0.627], [-10.865, 7.088, -0.627], [-10.865, 4.424, -0.627], [-6.519, 7.088, -0.627], [-6.519, 4.424, -0.627], [-4.346, 3.544, 0.627], [-4.346, 0.879, 0.627], [-13.038, 3.544, 0.627], [-13.038, 0.879, 0.627], [-8.692, 3.544, 0.627], [-8.692, 0.879, 0.627], [-13.038, 7.088, 3.136], [-13.038, 4.424, 3.136], [-8.692, 7.088, 3.136], [-8.692, 4.424, 3.136], [-4.346, 7.088, 3.136], [-4.346, 4.424, 3.136], [-2.173, 3.544, 4.391], [-2.173, 0.879, 4.391], [-10.865, 3.544, 4.391], [-10.865, 0.879, 4.391], [-6.519, 3.544, 4.391], [-6.519, 0.879, 4.391], [-10.832, 7.026, 6.903], [-10.866, 4.373, 7.01], [-6.238, 7.061, 6.84], [-6.517, 4.41, 6.898], [-2.413, 7.096, 6.848], [-2.216, 4.44, 6.888], [-4.362, 3.211, 7.733], [-0.118, 0.907, 7.939], [-8.523, 0.828, 7.959], [-8.667, 3.462, 8.258], [-0.064, 3.562, 8.213], [-4.328, 0.761, 8.497], [-1.115, 0.54, 10.258], [-7.664, 0.242, 10.311], [-7.278, 4.438, 10.491], [-1.715, 4.067, 10.537], [-10.571, 2.281, 10.55], [-11.321, 5.86, 10.722], [-5.543, 4.165, 12.179], [-2.42, 2.407, 12.204], [-8.924, 2.36, 12.19], [-2.454, 5.932, 12.221], [-5.553, 0.639, 12.268], [-12.151, 0.565, 12.278], [-12.102, 4.236, 12.322], [-8.872, 5.965, 12.445], [-1.262, 0.605, 12.78], [-7.793, 4.132, 12.828], [-7.732, 0.657, 12.86], [-1.181, 4.194, 12.89], [-11.099, 2.385, 12.889], [-4.467, 2.421, 12.964], [-4.497, 5.922, 12.96], [-10.952, 5.979, 13.09], [-6.62, 5.924, 13.75], [-6.576, 2.42, 13.769], [-0.176, 2.377, 13.768], [-3.385, 0.62, 13.798], [-3.314, 4.174, 13.815], [-9.898, 4.114, 13.781], [-0.117, 5.96, 13.81], [-9.858, 0.692, 13.829], [-7.778, 4.15, 15.199], [-1.272, 0.617, 15.214], [-7.724, 0.648, 15.243], [-1.213, 4.18, 15.252], [-4.465, 2.414, 15.264], [-4.503, 5.933, 15.253], [-11.084, 2.39, 15.227], [-10.982, 5.958, 15.337], [-3.355, 0.613, 16.092], [-3.317, 4.19, 16.106], [-0.096, 5.974, 16.084], [-9.852, 0.691, 16.092], [-0.137, 2.37, 16.069], [-9.892, 4.112, 16.055], [-6.643, 5.917, 16.043], [-6.59, 2.43, 16.07], [-5.434, 4.186, 16.935], [-5.484, 0.618, 16.899], [-2.232, 2.392, 16.959], [-12.023, 4.161, 16.919], [-2.192, 5.956, 16.97], [-11.971, 0.643, 16.955], [-8.676, 2.414, 16.953], [-8.767, 5.934, 16.884], [-3.348, 0.623, 18.391], [-3.311, 4.184, 18.415], [-0.074, 5.957, 18.402], [-9.847, 0.643, 18.399], [-0.11, 2.396, 18.394], [-9.898, 4.154, 18.357], [-6.626, 5.936, 18.351], [-6.57, 2.413, 18.386], [-2.18, 5.966, 19.287], [-2.219, 2.387, 19.295], [-12.004, 4.166, 19.251], [-8.756, 5.913, 19.195], [-11.978, 0.645, 19.268], [-8.701, 2.426, 19.238], [-5.436, 4.201, 19.24], [-5.464, 0.611, 19.213]]}, "structure_relaxed_in_r2scan": {"lattice_angstrom": [[0.0, 7.089, 0.0], [-13.038, 0.0, 0.0], [0.655, -1.121, 35.522]], "species": ["Si", "Si", "Si", "Si", "Si", "Si", "Si", "Si", "Si", "Si", "Si", "Si", "Si", "Si", "Si", "Si", "Co", "Co", "Co", "Co", "Co", "Co", "Co", "Co", "Si", "Si", "Si", "Si", "Si", "Si", "Si", "Si", "Se", "Se", "Se", "Se", "Se", "Cd", "Cd", "Cd", "Cd", "Se", "Se", "Cd", "Cd", "Se", "Cd", "Se", "Cd", "Se", "Cd", "Se", "Cd", "Se", "Cd", "Se", "Cd", "Se", "Cd", "Se", "Cd", "Se", "Cd", "Se", "Cd", "Se", "Cd", "Se", "Cd", "Se", "Cd", "Se", "Cd", "Se", "Cd", "Se", "Cd", "Se", "Cd", "Se", "Cd", "Se", "Cd", "Se", "Cd", "Se", "Cd", "Se", "Cd", "Se", "Cd", "Se", "Cd", "Se", "Cd", "Se", "Se", "Cd", "Cd", "Se", "Cd", "Cd", "Se", "Se", "Se", "Se", "Si", "Si", "Si", "Si", "Si", "Si", "Si", "Si", "Co", "Co", "Co", "Co", "Co", "Co", "Co", "Co", "Si", "Si", "Si", "Si", "Si", "Si", "Si", "Si", "Si", "Si", "Si", "Si", "Si", "Si", "Si", "Si", "Co", "Co", "Co", "Co", "Co", "Co", "Co", "Co", "Si", "Si", "Si", "Si", "Si", "Si", "Si", "Si", "Si", "Si", "Si", "Si", "Si", "Si", "Si", "Si", "Co", "Co", "Co", "Co", "Co", "Co", "Co", "Co"], "cartesian_positions_angstrom": [[-8.237, 1.73, -15.48], [-8.234, 5.308, -15.463], [-11.484, 3.526, -15.446], [-4.967, -0.02, -15.424], [-11.51, -0.018, -15.426], [-1.715, 5.287, -15.392], [-5.003, 3.518, -15.423], [-1.721, 1.752, -15.384], [-9.416, 7.042, -14.027], [-9.346, 3.529, -14.013], [-6.1, 1.726, -13.994], [-6.103, 5.313, -13.978], [-12.64, 1.745, -13.944], [-12.625, 5.308, -13.954], [-2.834, -0.012, -13.921], [-2.868, 3.506, -13.929], [-8.203, 1.678, -13.164], [-8.21, 5.324, -13.119], [-11.459, 3.525, -13.099], [-4.93, -0.016, -13.059], [-11.48, -0.007, -13.007], [-1.707, 1.757, -12.958], [-1.714, 5.285, -12.993], [-5.048, 3.515, -13.023], [-7.19, 3.489, -12.521], [-3.839, 5.262, -12.472], [-0.495, 3.534, -12.458], [-10.307, 1.764, -12.497], [-7.088, 7.048, -12.401], [-10.354, 5.295, -12.439], [-0.59, 7.053, -12.411], [-3.89, 1.783, -12.405], [-8.625, 1.911, -10.811], [-8.777, 5.432, -10.774], [-5.538, 7.02, -10.661], [-12.115, 0.326, -10.631], [-2.426, 1.868, -10.567], [-5.466, 4.026, -10.508], [-2.014, 4.718, -10.49], [-11.513, 3.324, -10.513], [-2.151, 0.305, -8.308], [-10.893, 4.194, -8.123], [-6.474, 4.297, -8.087], [-10.889, 6.831, -8.288], [-6.516, 6.962, -8.046], [-2.13, 4.721, -7.905], [-8.685, 3.389, -6.882], [-8.762, 0.732, -6.98], [-4.292, 3.558, -6.866], [-4.347, 0.911, -6.903], [-13.06, 3.493, -6.842], [-12.984, 0.856, -6.926], [-4.346, 7.088, -4.391], [-4.346, 4.424, -4.391], [-13.038, 7.088, -4.391], [-13.038, 4.424, -4.391], [-8.692, 7.088, -4.391], [-8.692, 4.424, -4.391], [-6.519, 3.544, -3.136], [-6.519, 0.879, -3.136], [-2.173, 3.544, -3.136], [-2.173, 0.879, -3.136], [-10.865, 3.544, -3.136], [-10.865, 0.879, -3.136], [-2.173, 7.088, -0.627], [-2.173, 4.424, -0.627], [-10.865, 7.088, -0.627], [-10.865, 4.424, -0.627], [-6.519, 7.088, -0.627], [-6.519, 4.424, -0.627], [-4.346, 3.544, 0.627], [-4.346, 0.879, 0.627], [-13.038, 3.544, 0.627], [-13.038, 0.879, 0.627], [-8.692, 3.544, 0.627], [-8.692, 0.879, 0.627], [-13.038, 7.088, 3.136], [-13.038, 4.424, 3.136], [-8.692, 7.088, 3.136], [-8.692, 4.424, 3.136], [-4.346, 7.088, 3.136], [-4.346, 4.424, 3.136], [-2.173, 3.544, 4.391], [-2.173, 0.879, 4.391], [-10.865, 3.544, 4.391], [-10.865, 0.879, 4.391], [-6.519, 3.544, 4.391], [-6.519, 0.879, 4.391], [-10.845, 7.016, 6.951], [-10.87, 4.358, 7.0], [-6.25, 7.047, 6.86], [-6.524, 4.4, 6.874], [-2.413, 7.087, 6.868], [-2.194, 4.433, 6.868], [-4.353, 3.253, 7.795], [-0.122, 0.917, 7.909], [-8.533, 0.824, 7.931], [-8.696, 3.457, 8.335], [-0.03, 3.579, 8.335], [-4.336, 0.77, 8.487], [-1.102, 0.47, 10.259], [-7.61, 0.197, 10.297], [-7.131, 4.422, 10.382], [-1.775, 4.101, 10.43], [-10.613, 2.328, 10.502], [-11.288, 5.891, 10.676], [-5.523, 4.171, 12.154], [-2.441, 2.404, 12.187], [-8.945, 2.38, 12.164], [-2.473, 5.935, 12.198], [-5.558, 0.63, 12.238], [-12.15, 0.556, 12.276], [-12.114, 4.256, 12.285], [-8.878, 5.962, 12.431], [-1.266, 0.611, 12.772], [-7.767, 4.137, 12.749], [-7.743, 0.671, 12.825], [-1.209, 4.183, 12.818], [-11.114, 2.396, 12.866], [-4.474, 2.408, 12.956], [-4.49, 5.932, 12.962], [-10.949, 5.975, 13.081], [-6.62, 5.934, 13.748], [-6.587, 2.417, 13.767], [-0.186, 2.386, 13.764], [-3.37, 0.627, 13.82], [-3.329, 4.169, 13.817], [-9.879, 4.116, 13.782], [-0.134, 5.954, 13.796], [-9.861, 0.703, 13.822], [-7.756, 4.158, 15.199], [-1.249, 0.62, 15.238], [-7.74, 0.645, 15.233], [-1.229, 4.181, 15.232], [-4.474, 2.403, 15.27], [-4.497, 5.938, 15.264], [-11.068, 2.404, 15.227], [-10.996, 5.947, 15.328], [-3.344, 0.619, 16.106], [-3.326, 4.18, 16.101], [-0.109, 5.95, 16.081], [-9.883, 0.677, 16.081], [-0.128, 2.396, 16.059], [-9.873, 4.13, 16.054], [-6.646, 5.932, 16.044], [-6.61, 2.414, 16.058], [-5.466, 4.18, 16.942], [-5.489, 0.62, 16.931], [-2.23, 2.395, 16.994], [-12.012, 4.163, 16.95], [-2.215, 5.948, 17.001], [-12.015, 0.64, 16.966], [-8.707, 2.405, 16.97], [-8.773, 5.945, 16.923], [-3.313, 0.62, 18.42], [-3.315, 4.176, 18.418], [-0.078, 5.946, 18.399], [-9.863, 0.638, 18.387], [-0.091, 2.404, 18.402], [-9.861, 4.161, 18.376], [-6.612, 5.942, 18.362], [-6.571, 2.403, 18.381], [-2.181, 5.942, 19.334], [-2.207, 2.398, 19.332], [-11.982, 4.174, 19.286], [-8.749, 5.941, 19.24], [-11.994, 0.634, 19.299], [-8.701, 2.4, 19.264], [-5.446, 4.185, 19.268], [-5.451, 0.615, 19.248]]}}, {"contact_face": "(311)", "contact_strains_percent": [4.6, -5.7], "area_angstrom2": 92.4, "formula": "Cd42Co33Se43Si59", "electron_barrier_eV": -0.01, "hole_barrier_eV": 1.43, "interface_energy_J_per_m2": 1.79, "rough_electron_barriers_at_the_semiconductors_upper_and_lower_faces_from_the_field_in_its_middle_eV": [-0.07, 0.05], "k_mesh": [4, 2, 1], "largest_force_eV_per_angstrom": 0.065, "relaxation_settled": true, "thickest_mixed_layer_angstrom": 0.0, "contact_atoms": 92, "contact_atoms_over_3.6_angstrom_from_the_semiconductors": 65, "structure_from_the_learned_potential": {"lattice_angstrom": [[0.0, 7.089, 0.0], [-13.038, 0.0, 0.0], [2.469, -1.866, 39.389]], "species": ["Si", "Si", "Si", "Si", "Si", "Si", "Si", "Si", "Co", "Co", "Co", "Co", "Si", "Si", "Si", "Si", "Co", "Si", "Si", "Si", "Si", "Co", "Co", "Co", "Co", "Si", "Si", "Se", "Cd", "Se", "Cd", "Se", "Cd", "Cd", "Se", "Cd", "Cd", "Se", "Se", "Se", "Cd", "Se", "Se", "Cd", "Cd", "Cd", "Se", "Cd", "Se", "Cd", "Se", "Cd", "Se", "Cd", "Se", "Cd", "Se", "Cd", "Se", "Cd", "Se", "Cd", "Se", "Cd", "Se", "Cd", "Se", "Cd", "Se", "Cd", "Se", "Cd", "Se", "Cd", "Se", "Cd", "Se", "Cd", "Se", "Cd", "Se", "Cd", "Se", "Cd", "Se", "Cd", "Se", "Cd", "Se", "Cd", "Se", "Cd", "Se", "Cd", "Se", "Cd", "Se", "Se", "Cd", "Se", "Cd", "Cd", "Se", "Cd", "Se", "Se", "Cd", "Cd", "Se", "Se", "Cd", "Se", "Si", "Co", "Co", "Co", "Co", "Si", "Si", "Si", "Si", "Si", "Si", "Si", "Si", "Co", "Co", "Co", "Co", "Si", "Si", "Si", "Si", "Si", "Si", "Si", "Si", "Co", "Co", "Co", "Co", "Si", "Si", "Si", "Si", "Si", "Si", "Si", "Si", "Co", "Co", "Co", "Co", "Si", "Si", "Si", "Si", "Si", "Si", "Si", "Si", "Co", "Co", "Co", "Co", "Si", "Si", "Si", "Si", "Si", "Si", "Si", "Si", "Co", "Co", "Co", "Co"], "cartesian_positions_angstrom": [[-12.982, 5.974, -17.17], [-13.037, 2.44, -17.136], [-6.587, 0.653, -17.038], [-6.585, 4.214, -17.019], [-1.654, 0.782, -16.24], [-1.737, 4.101, -16.248], [-8.202, 2.428, -16.04], [-8.209, 5.974, -16.051], [-12.387, 0.645, -15.846], [-5.881, 5.996, -15.707], [-5.885, 2.422, -15.755], [-12.422, 4.213, -15.787], [-10.114, 4.194, -15.539], [-3.519, 5.983, -15.389], [-3.533, 2.436, -15.483], [-9.982, 0.654, -15.346], [-1.026, 5.966, -15.096], [-5.112, 4.192, -14.643], [-11.721, 2.408, -14.599], [-5.048, 0.69, -14.579], [-11.665, 6.006, -14.586], [-2.756, 0.702, -14.302], [-2.807, 4.172, -14.252], [-9.501, 2.55, -14.163], [-9.484, 5.84, -14.168], [-0.504, 0.867, -13.868], [-0.574, 4.056, -13.81], [-8.807, 4.169, -12.462], [-8.731, 0.511, -12.368], [-4.137, 4.476, -12.122], [-4.235, 0.16, -12.047], [-12.996, 4.456, -11.557], [-12.945, 0.121, -11.477], [-6.494, 3.543, -11.021], [-6.536, 0.876, -10.855], [-10.667, 3.501, -10.635], [-2.227, 3.46, -10.491], [-10.666, 0.863, -10.486], [-2.248, 0.842, -10.428], [-6.528, 4.41, -8.432], [-6.557, 7.083, -8.312], [-10.825, 4.422, -8.143], [-2.208, 4.425, -8.04], [-10.796, 7.076, -7.994], [-2.252, 7.082, -7.932], [-8.612, 3.584, -6.923], [-8.601, 0.91, -6.878], [-4.461, 3.566, -6.913], [-4.484, 0.896, -6.885], [-13.01, 3.542, -6.884], [-13.028, 0.883, -6.879], [-4.346, 7.088, -4.391], [-4.346, 4.424, -4.391], [-13.038, 7.088, -4.391], [-13.038, 4.424, -4.391], [-8.692, 7.088, -4.391], [-8.692, 4.424, -4.391], [-6.519, 3.544, -3.136], [-6.519, 0.879, -3.136], [-2.173, 3.544, -3.136], [-2.173, 0.879, -3.136], [-10.865, 3.544, -3.136], [-10.865, 0.879, -3.136], [-2.173, 7.088, -0.627], [-2.173, 4.424, -0.627], [-10.865, 7.088, -0.627], [-10.865, 4.424, -0.627], [-6.519, 7.088, -0.627], [-6.519, 4.424, -0.627], [-4.346, 3.544, 0.627], [-4.346, 0.879, 0.627], [-13.038, 3.544, 0.627], [-13.038, 0.879, 0.627], [-8.692, 3.544, 0.627], [-8.692, 0.879, 0.627], [-13.038, 7.088, 3.136], [-13.038, 4.424, 3.136], [-8.692, 7.088, 3.136], [-8.692, 4.424, 3.136], [-4.346, 7.088, 3.136], [-4.346, 4.424, 3.136], [-2.173, 3.544, 4.391], [-2.173, 0.879, 4.391], [-10.865, 3.544, 4.391], [-10.865, 0.879, 4.391], [-6.519, 3.544, 4.391], [-6.519, 0.879, 4.391], [-10.847, 7.096, 6.879], [-10.778, 4.433, 6.936], [-6.536, 7.035, 6.867], [-6.61, 4.374, 6.955], [-2.229, 7.057, 6.855], [-2.119, 4.412, 6.884], [-4.336, 3.459, 7.932], [-0.032, 0.928, 7.999], [-12.969, 3.579, 8.154], [-8.684, 0.855, 8.206], [-4.383, 0.813, 8.165], [-8.734, 3.516, 8.368], [-4.179, 4.295, 10.429], [0.011, 0.02, 10.444], [-8.944, 7.04, 10.668], [-12.811, 4.51, 10.633], [-4.336, 6.966, 10.647], [-8.789, 4.434, 11.082], [-11.034, 1.393, 11.546], [-6.301, 3.564, 11.734], [-1.985, 3.895, 11.947], [-6.652, 0.852, 11.854], [-2.078, 0.679, 11.979], [-10.977, 4.16, 12.73], [-4.228, 5.747, 13.468], [-10.718, 0.16, 13.521], [-8.182, 4.163, 13.678], [-1.907, 6.071, 13.852], [-8.421, 0.418, 13.834], [-1.826, 2.064, 13.839], [-12.667, 5.923, 14.193], [-6.168, 0.607, 14.224], [-6.0, 4.075, 14.342], [-12.722, 2.273, 14.297], [-1.344, 4.077, 14.901], [-7.79, 2.332, 14.984], [-7.68, 5.833, 15.075], [-1.155, 0.527, 15.285], [-11.93, 4.081, 15.247], [-11.887, 0.577, 15.468], [-5.381, 2.262, 15.434], [-5.369, 5.969, 15.487], [-9.602, 4.101, 15.528], [-3.08, 2.298, 15.712], [-9.556, 0.561, 15.786], [-3.017, 5.913, 15.878], [-11.223, 5.818, 16.641], [-11.209, 2.38, 16.662], [-4.714, 4.09, 16.679], [-4.639, 0.582, 16.82], [-2.403, 4.077, 17.005], [-2.348, 0.59, 17.19], [-8.896, 5.796, 17.0], [-8.899, 2.404, 16.99], [-6.585, 2.328, 17.365], [-6.566, 5.889, 17.42], [-0.098, 4.098, 17.216], [0.01, 0.569, 17.502], [-1.713, 5.833, 18.346], [-1.687, 2.383, 18.39], [-8.246, 0.562, 18.272], [-8.17, 4.098, 18.358], [-12.413, 5.767, 18.636], [-12.401, 2.45, 18.664], [-5.911, 0.581, 18.715], [-5.881, 4.093, 18.673], [-3.583, 4.103, 19.0], [-3.558, 0.574, 19.146], [-10.082, 5.856, 18.99], [-10.077, 2.36, 18.988], [-11.756, 0.561, 19.867], [-11.688, 4.116, 20.031], [-5.198, 2.347, 20.014], [-5.222, 5.872, 19.997], [-9.435, 0.563, 20.265], [-9.365, 4.108, 20.305], [-2.882, 2.403, 20.392], [-2.898, 5.823, 20.365], [-0.576, 5.838, 20.634], [-0.559, 2.39, 20.671], [-7.1, 0.557, 20.666], [-7.053, 4.112, 20.683], [-8.734, 2.323, 21.572], [-8.694, 5.893, 21.608], [-2.202, 4.12, 21.738], [-2.264, 0.562, 21.62], [-6.423, 2.324, 21.957], [-6.413, 5.885, 21.979], [0.151, 4.131, 22.006], [0.083, 0.555, 21.845]]}, "structure_relaxed_in_r2scan": {"lattice_angstrom": [[0.0, 7.089, 0.0], [-13.038, 0.0, 0.0], [2.424, -1.87, 39.358]], "species": ["Si", "Si", "Si", "Si", "Si", "Si", "Si", "Si", "Co", "Co", "Co", "Co", "Si", "Si", "Si", "Si", "Co", "Si", "Si", "Si", "Si", "Co", "Co", "Co", "Co", "Si", "Si", "Se", "Cd", "Se", "Cd", "Se", "Cd", "Cd", "Se", "Cd", "Cd", "Se", "Se", "Se", "Cd", "Se", "Se", "Cd", "Cd", "Cd", "Se", "Cd", "Se", "Cd", "Se", "Cd", "Se", "Cd", "Se", "Cd", "Se", "Cd", "Se", "Cd", "Se", "Cd", "Se", "Cd", "Se", "Cd", "Se", "Cd", "Se", "Cd", "Se", "Cd", "Se", "Cd", "Se", "Cd", "Se", "Cd", "Se", "Cd", "Se", "Cd", "Se", "Cd", "Se", "Cd", "Se", "Cd", "Se", "Cd", "Se", "Cd", "Se", "Cd", "Se", "Cd", "Se", "Se", "Cd", "Se", "Cd", "Cd", "Se", "Cd", "Se", "Se", "Cd", "Cd", "Se", "Se", "Cd", "Se", "Si", "Co", "Co", "Co", "Co", "Si", "Si", "Si", "Si", "Si", "Si", "Si", "Si", "Co", "Co", "Co", "Co", "Si", "Si", "Si", "Si", "Si", "Si", "Si", "Si", "Co", "Co", "Co", "Co", "Si", "Si", "Si", "Si", "Si", "Si", "Si", "Si", "Co", "Co", "Co", "Co", "Si", "Si", "Si", "Si", "Si", "Si", "Si", "Si", "Co", "Co", "Co", "Co", "Si", "Si", "Si", "Si", "Si", "Si", "Si", "Si", "Co", "Co", "Co", "Co"], "cartesian_positions_angstrom": [[-12.963, 5.985, -17.112], [-13.019, 2.453, -17.116], [-6.552, 0.632, -17.013], [-6.557, 4.23, -17.014], [-1.632, 0.787, -16.211], [-1.68, 4.091, -16.199], [-8.193, 2.433, -16.112], [-8.169, 5.98, -16.06], [-12.372, 0.665, -15.822], [-5.861, 5.982, -15.633], [-5.903, 2.43, -15.742], [-12.404, 4.231, -15.761], [-10.064, 4.214, -15.52], [-3.456, 5.973, -15.291], [-3.565, 2.437, -15.542], [-9.938, 0.656, -15.333], [-1.019, 5.981, -15.02], [-5.067, 4.173, -14.549], [-11.637, 2.428, -14.627], [-5.048, 0.702, -14.547], [-11.617, 6.015, -14.607], [-2.755, 0.812, -14.251], [-2.755, 4.049, -14.243], [-9.438, 2.545, -14.182], [-9.446, 5.858, -14.157], [-0.529, 1.056, -13.901], [-0.54, 3.958, -13.796], [-8.838, 4.165, -12.467], [-8.682, 0.596, -12.463], [-4.254, 4.46, -12.124], [-4.283, 0.192, -12.05], [-13.007, 4.439, -11.545], [-12.981, 0.094, -11.548], [-6.586, 3.544, -10.993], [-6.56, 0.881, -10.801], [-10.673, 3.468, -10.644], [-2.266, 3.467, -10.533], [-10.691, 0.828, -10.527], [-2.269, 0.842, -10.444], [-6.545, 4.408, -8.397], [-6.576, 7.079, -8.29], [-10.834, 4.414, -8.145], [-2.222, 4.425, -8.063], [-10.822, 7.075, -8.043], [-2.262, 7.083, -7.954], [-8.631, 3.573, -6.926], [-8.636, 0.902, -6.873], [-4.462, 3.562, -6.922], [-4.487, 0.894, -6.875], [-13.022, 3.539, -6.902], [-13.042, 0.876, -6.878], [-4.346, 7.088, -4.391], [-4.346, 4.424, -4.391], [-13.038, 7.088, -4.391], [-13.038, 4.424, -4.391], [-8.692, 7.088, -4.391], [-8.692, 4.424, -4.391], [-6.519, 3.544, -3.136], [-6.519, 0.879, -3.136], [-2.173, 3.544, -3.136], [-2.173, 0.879, -3.136], [-10.865, 3.544, -3.136], [-10.865, 0.879, -3.136], [-2.173, 7.088, -0.627], [-2.173, 4.424, -0.627], [-10.865, 7.088, -0.627], [-10.865, 4.424, -0.627], [-6.519, 7.088, -0.627], [-6.519, 4.424, -0.627], [-4.346, 3.544, 0.627], [-4.346, 0.879, 0.627], [-13.038, 3.544, 0.627], [-13.038, 0.879, 0.627], [-8.692, 3.544, 0.627], [-8.692, 0.879, 0.627], [-13.038, 7.088, 3.136], [-13.038, 4.424, 3.136], [-8.692, 7.088, 3.136], [-8.692, 4.424, 3.136], [-4.346, 7.088, 3.136], [-4.346, 4.424, 3.136], [-2.173, 3.544, 4.391], [-2.173, 0.879, 4.391], [-10.865, 3.544, 4.391], [-10.865, 0.879, 4.391], [-6.519, 3.544, 4.391], [-6.519, 0.879, 4.391], [-10.83, 7.088, 6.892], [-10.778, 4.425, 6.916], [-6.527, 7.035, 6.882], [-6.596, 4.371, 6.936], [-2.206, 7.054, 6.865], [-2.099, 4.408, 6.873], [-4.324, 3.46, 7.93], [-0.014, 0.924, 8.003], [-12.96, 3.576, 8.176], [-8.667, 0.84, 8.205], [-4.359, 0.812, 8.146], [-8.727, 3.498, 8.342], [-4.144, 4.293, 10.408], [0.045, -0.001, 10.458], [-8.866, 7.021, 10.707], [-12.737, 4.491, 10.636], [-4.283, 6.966, 10.648], [-8.786, 4.4, 10.97], [-10.97, 1.364, 11.548], [-6.312, 3.666, 11.731], [-1.92, 3.966, 12.002], [-6.561, 0.899, 11.806], [-2.038, 0.647, 11.982], [-10.905, 4.13, 12.815], [-4.196, 5.706, 13.463], [-10.741, 0.145, 13.544], [-8.183, 4.148, 13.728], [-1.888, 6.085, 13.861], [-8.504, 0.461, 13.892], [-1.836, 2.05, 13.836], [-12.674, 5.916, 14.208], [-6.262, 0.662, 14.158], [-5.975, 4.067, 14.334], [-12.736, 2.287, 14.335], [-1.349, 4.088, 14.906], [-7.79, 2.343, 15.042], [-7.705, 5.854, 15.087], [-1.16, 0.522, 15.304], [-11.958, 4.085, 15.293], [-11.902, 0.58, 15.492], [-5.373, 2.22, 15.456], [-5.378, 6.056, 15.434], [-9.622, 4.104, 15.548], [-3.081, 2.308, 15.731], [-9.591, 0.569, 15.837], [-3.035, 5.932, 15.875], [-11.236, 5.819, 16.649], [-11.226, 2.39, 16.684], [-4.74, 4.116, 16.649], [-4.632, 0.584, 16.866], [-2.432, 4.092, 16.982], [-2.361, 0.586, 17.21], [-8.917, 5.793, 17.021], [-8.918, 2.415, 17.038], [-6.591, 2.322, 17.405], [-6.578, 5.907, 17.409], [-0.129, 4.097, 17.235], [-0.01, 0.577, 17.533], [-1.723, 5.825, 18.344], [-1.706, 2.399, 18.361], [-8.251, 0.561, 18.277], [-8.177, 4.114, 18.36], [-12.426, 5.759, 18.645], [-12.417, 2.466, 18.684], [-5.918, 0.565, 18.734], [-5.899, 4.121, 18.638], [-3.613, 4.113, 18.969], [-3.573, 0.574, 19.186], [-10.097, 5.859, 19.022], [-10.094, 2.366, 19.039], [-11.758, 0.561, 19.854], [-11.69, 4.12, 20.04], [-5.228, 2.367, 19.952], [-5.225, 5.862, 19.978], [-9.437, 0.561, 20.276], [-9.382, 4.124, 20.315], [-2.901, 2.446, 20.375], [-2.895, 5.788, 20.377], [-0.588, 5.82, 20.65], [-0.594, 2.408, 20.666], [-7.106, 0.557, 20.697], [-7.076, 4.117, 20.667], [-8.745, 2.332, 21.56], [-8.697, 5.893, 21.596], [-2.207, 4.112, 21.783], [-2.305, 0.574, 21.575], [-6.423, 2.349, 21.928], [-6.409, 5.866, 21.961], [0.136, 4.112, 22.034], [0.04, 0.568, 21.807]]}}], "notes_on_the_results": {"notes": ["in cells 1, 2 and 3 the two interfaces together are rich in the semiconductor's anions, as the search could choose among a face's endings and add atoms; a real contact with fewer to draw on could have another barrier", "at electron barriers under 0.16 eV the Fermi level is inside r²SCAN's own conduction band, whose electrons may hold the barrier up", "the search could add or remove atoms at the chemical potentials given, as if from a reservoir, and the interface energy includes what that gained; had the two crystals been their only source, with pure elements left over, the same cells would give 2.18 J/m², or less if those elements reacted in turn", "the calculated gap is 0.2 to 0.4 eV narrower than the measured one"]}, "run_times": ["structure search with the learned potential PET-MAD, 4 runs (166 to 177 atoms): 931 to 1,067 s each on 16 vCPUs (Intel Xeon).", "r²SCAN relaxation in our DFT code, 4 runs (166 to 177 atoms): 258 to 879 s each on 16 vCPUs (AMD EPYC).", "r²SCAN single point in our DFT code (171 atoms): 1,258 s on 16 vCPUs (AMD EPYC).", "r²SCAN single point in our DFT code, 3 runs (166 to 177 atoms): 195 to 967 s each on 16 vCPUs (AMD EPYC, Intel Xeon)."]}